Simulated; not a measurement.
{"formula": "VHCl4", "space_group": "C2/c", "property": "band gap", "method": {"name": "HSE06, without phonons or spin–orbit coupling", "program": "dft", "known_error": "In our tests on 44 magnetic insulators of 3d metals, HSE06 missed the measured gap, mostly an edge of absorption, by 0.7 eV on average, and was usually too wide."}, "notes": ["HSE06's band edges were sought on its k-mesh, at points where the ground state's bands lie at or near their edges, and where its own levels pointed to a narrower gap. So a place that symmetry doesn't fix is usually taken from those bands, and is only rough.", "Excitations within a partly filled d shell can absorb light far below this gap.", "Coordinates of k are in the reciprocal axes of the conventional cell.", "The remaining notes are on the crystal's structure and ground state.", "r²SCAN+U+rVV10 can choose the wrong magnetic order, or give one to a crystal that really has none."], "caution": "The crystal's structure or ground state is in some doubt; see the notes after the results.", "values": {"band_gap_eV": 2.79, "gap_type": "direct", "valence_top_at": "near k = (0.37, 0.93, 0.39)", "conduction_bottom_at": "near k = (0.37, 0.93, 0.39)", "least_direct_gap_eV": 2.79, "sizes_of_the_largest_moments_within_atomic_spheres_μB": {"V": 1.75}}, "structure": {"cell": {"a": 5.559, "b": 16.75, "c": 6.158, "beta": 92.88}, "sites": [["V", "4e", 0, 0.0506, 0.25], ["H", "4e", 0, 0.6478, 0.25], ["Cl", "8f", 0.2359, 0.0483, 0.5904], ["Cl", "8f", 0.2455, 0.3475, 0.8833]], "relaxed_in": "r²SCAN+U+rVV10 (U = 1 eV on V)", "starting_structure": "a calculated one from the Alexandria database"}, "ground_state": {"method": "r²SCAN+U+rVV10", "program": "dft", "energy_above_hull_meV_per_atom": 52, "band_gap_eV": 1.4, "magnetic_order": "ferromagnetic", "kind_of_order_is_decided_in_this_method": false}, "notes_on_the_results": {"notes": ["Both edges belong to the majority spin.", "The conduction bands are as low at Γ, to within 0.01 eV.", "The remaining notes are on the crystal's structure and ground state.", "The magnetic order is undecided, since the lowest states are too close to rank with confidence.", "The gap depends on the order: in r²SCAN+U+rVV10 and on the same k-points, another state, with opposed spins and no net moment, has a gap that is 0.13 eV wider."]}, "run_times": {"this_property": ["HSE06 single point with band energies (12 atoms, 36 k-points, bands at 6 k-points, spin-polarised): 45 s on 16 vCPUs (Intel Xeon)."]}}